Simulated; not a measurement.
{"formula": "C22H24N6O12Zn2", "space_group": "P-1", "property": "orbital make-up of the electronic states", "method": {"name": "r²SCAN+rVV10, with Löwdin's projections of the states", "program": "our DFT code", "known_error": "In our tests on 61 crystals, our DFT code and VASP agreed within 0.05 eV on a centre and 1 point on a share nine times in ten, but another choice of orbitals often changes a share by 10 to 60% of itself, and typically moves a centre by 0.1 eV, or by 0.3 for an early metal's d and 0.7 for a metal's p."}, "notes": ["Our DFT code projects the states on free atoms' orbitals, made orthogonal by Löwdin's method, and our own script averages over energy, so counts and shares are approximate.", "A shell's centre is the mean energy of the middle 80% of its filled states, over all its element's atoms, and its marks are the means around their 10% and 90% points. Its count includes its share of the bonds, so a formally empty shell has one too.", "In our tests against measurement (in arXiv:1505.05245 and arXiv:2007.11150), r²SCAN put the d states of Zn and Cd 1.6 to 3.2 eV too high.", "Energies are from the valence-band top, and states are counted down to −12 eV, or −17 for Zn 3d. A shell may have gaps between its marks, so its centre is a mean and needn't be a level. Weight in a distant band can pull a mark far out, and the centre too.", "The shares of the highest filled and the lowest empty state are means over any states that are degenerate with them. Those within 0.3 eV can differ, since a flatter band nearby can outweigh that state.", "The rest of the states lies in shells that aren't named, such as most elements' outer s, or in no orbital, as between the atoms. Most metals' empty p shells aren't projected on, so their neighbours' counts and shares take in part of that weight.", "The remaining notes are on the crystal's structure and ground state.", "The gap in r²SCAN+rVV10 is typically 20 to 30% too narrow, by our tests."], "caution": "Some of these results are doubtful; see the notes after them.", "structure": {"cell": {"a": 7.199, "b": 9.241, "c": 10.043, "alpha": 82, "beta": 70.67, "gamma": 73.05}, "sites": [["N", "2i", -0.0002, 0.2574, 0.346], ["N", "2i", 0.0134, 0.6567, 0.864], ["N", "2i", 0.1288, 0.1489, 0.2523], ["H", "2i", 0.0368, 0.6255, 0.0665], ["H", "2i", 0.1916, 0.5224, 0.6837], ["H", "2i", 0.1636, 0.9572, 0.9774], ["H", "2i", 0.2055, 0.1513, 0.0277], ["H", "2i", 0.2253, 0.4967, 0.9403], ["H", "2i", 0.2121, 0.9606, 0.3198], ["H", "2i", 0.2394, 0.9159, 0.4646], ["H", "2i", 0.2811, 0.2556, 0.7762], ["H", "2i", 0.3634, 0.723, 0.0679], ["H", "2i", 0.3835, 0.4672, 0.1038], ["H", "2i", 0.494, 0.8272, 0.5518], ["H", "2i", 0.4946, 0.7375, 0.2748], ["Zn", "2i", 0.0107, 0.7428, 0.4457], ["C", "2i", 0.0647, 0.5564, 0.9787], ["C", "2i", 0.0846, 0.6269, 0.7257], ["C", "2i", 0.1196, 0.204, 0.1269], ["C", "2i", 0.1883, 0.0501, 0.7079], ["C", "2i", 0.2729, 0.442, 0.3862], ["C", "2i", 0.2814, 0.8783, 0.9041], ["C", "2i", 0.3144, 0.9086, 0.759], ["C", "2i", 0.3909, 0.7451, 0.955], ["C", "2i", 0.4309, 0.3307, 0.2847], ["C", "2i", 0.4614, 0.8044, 0.6647], ["C", "2i", 0.4679, 0.3604, 0.1398], ["O", "2i", 0.0814, 0.1539, 0.79], ["O", "2i", 0.1938, 0.0604, 0.5781], ["O", "2i", 0.1945, 0.3952, 0.5103], ["O", "2i", 0.2283, 0.578, 0.3389], ["O", "2i", 0.2433, 0.8691, 0.3813], ["O", "2i", 0.3716, 0.3089, 0.7888]], "relaxed_in": "r²SCAN+rVV10", "starting_structure": "a measured one from the Crystallography Open Database"}, "values": {"filled_shells": {"N 2p": {"electrons_per_atom": 3.3, "centre_eV": -4.58, "lower_mark_eV": -10.1, "upper_mark_eV": -1.3}, "H 1s": {"electrons_per_atom": 0.6, "centre_eV": -5.79, "lower_mark_eV": -9.3, "upper_mark_eV": -2.8}, "Zn 3d": {"electrons_per_atom": 10.0, "centre_eV": -3.97, "lower_mark_eV": -5.3, "upper_mark_eV": -2.2}, "C 2p": {"electrons_per_atom": 2.6, "centre_eV": -4.7, "lower_mark_eV": -9.5, "upper_mark_eV": -0.7}, "O 2p": {"electrons_per_atom": 4.9, "centre_eV": -3.02, "lower_mark_eV": -6.9, "upper_mark_eV": -0.3}}, "shares_within_0.3_eV_of_the_valence_band_top_percent": {"O 2p": 72, "C 2p": 20, "Zn 3d": 4, "N 2p": 1, "the rest": 2}, "shares_within_0.3_eV_of_the_conduction_band_bottom_percent": {"C 2p": 78, "O 2p": 15, "N 2p": 1, "H 1s": 1, "the rest": 5}, "shares_of_the_highest_filled_state_percent": {"O 2p": 75, "C 2p": 14, "Zn 3d": 9, "the rest": 2}, "shares_of_the_lowest_empty_state_percent": {"C 2p": 78, "O 2p": 15, "H 1s": 1, "N 2p": 1, "the rest": 5}}, "ground_state": {"method": "r²SCAN+rVV10", "program": "our DFT code", "energy_above_hull_meV_per_atom": 180, "magnetic_order": "none"}, "notes_on_the_results": {"notes": ["What a shell has below the lowest energy that is counted, as in the 2s bands of N, O and F, is left out, so its count can be short. That limit may run through a band here, so the marks and centres of N 2p may depend on it."]}, "run_times": {"this_property": ["Our DFT code, r²SCAN+rVV10 single point with density of states (66 atoms, 36 k-points, 378-point k-mesh for the density of states): 2.8 min on 16 vCPUs (AMD EPYC)."]}}